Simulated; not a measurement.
{"formula": "Cu2ScGaO4", "space_group": "P-3m1", "property": "elastic stiffness", "method": {"name": "r²SCAN, from the stresses under strains of about 1% with the atoms relaxed, at 0 K", "program": "dft", "known_error": "In our tests of r²SCAN on semiconductors and insulators without moments, the bulk modulus was typically 6% from the measured one (167 crystals), and the shear modulus 4%, mostly too high (57)."}, "notes": ["The constants are the independent ones, in Voigt's notation, with x along a and y in the plane of a and b.", "The first three moduli are a polycrystal's, as Hill's means of Reuss's and Voigt's bounds, and they give the sound speeds and the Debye temperature. The hydrostatic bulk modulus is a single crystal's, in the limit of zero pressure. The minimum conductivity is Cahill's estimate of what vibrations alone would carry in the same solid fully disordered, at high temperature, and isn't the crystal's.", "An elastically stable crystal can still have unstable vibrations.", "The remaining notes are on the crystal's structure and ground state.", "r²SCAN binds monovalent Cu in oxides too weakly against divalent Cu and the metal, by about 0.1 eV for each Cu atom in our test against measurement. So it makes Cu₂O unstable against CuO and Cu, though the real one is stable.", "r²SCAN puts Cu's and Ag's filled d levels too high, so such a compound's gap is typically 0.8 to 1.5 eV too narrow, and can close."], "caution": "Some of these results are doubtful; see the notes after them.", "values": {"bulk_modulus_GPa": 158, "shear_modulus_GPa": 53.9, "young_modulus_GPa": 145, "poisson_ratio": 0.35, "elastically_stable": true, "elastic_constants_GPa": {"C11": 227, "C12": 84.8, "C13": 107, "C33": 450, "C44": 25.4, "C14": -3.4}, "density_g_per_cm3": 5.37, "hydrostatic_bulk_modulus_GPa": 150, "bulk_modulus_bounds_GPa": [150, 167], "shear_modulus_bounds_GPa": [43.1, 64.7], "universal_anisotropy_index": 2.6, "bulk_over_shear_modulus": 2.94, "young_moduli_along_x_y_z_GPa": [183, 183, 376], "linear_compressibilities_along_x_y_z_per_TPa": [2.92, 2.92, 0.83], "longitudinal_sound_speed_km_per_s": 6.55, "transverse_sound_speed_km_per_s": 3.17, "mean_sound_speed_km_per_s": 3.56, "debye_temperature_K": 465, "minimum_lattice_thermal_conductivity_W_per_m_K": 1.4}, "structure": {"cell": {"a": 3.092, "c": 11.411}, "sites": [["Cu", "2d", "1/3", "2/3", 0.2538], ["Sc", "1a", 0, 0, 0], ["Ga", "1b", 0, 0, 0.5], ["O", "2d", "1/3", "2/3", 0.0937], ["O", "2d", "1/3", "2/3", 0.4154]], "relaxed_in": "r²SCAN", "starting_structure": "a calculated one from the Open Quantum Materials Database"}, "ground_state": {"method": "r²SCAN", "program": "dft", "energy_above_hull_meV_per_atom": 38, "magnetic_order": "none"}, "notes_on_the_results": {"notes": ["The crystal is so anisotropic that its polycrystal's shear modulus, and what follows from that, is only a rough guide."]}, "run_times": {"this_property": ["r²SCAN relaxation in a fixed cell for the elastic constants, 4 runs (8 atoms, 225 k-points): from 7 s to 11 s (both of those: 3 steps) on 16 vCPUs (AMD EPYC), summing to 38 s.", "r²SCAN relaxation in a fixed cell for the elastic constants (8 atoms, 225 k-points, 3 steps): 10 s on 4 vCPUs (AMD EPYC).", "Together these used 11 vCPU-minutes."]}}